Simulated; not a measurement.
{"formula": "VF5", "space_group": "Pnma", "property": "phonon spectrum", "method": {"name": "harmonic phonons by finite displacements in r²SCAN+rVV10", "program": "Our DFT code for the forces and phonopy 4.13 for the interpolation, with our own scripts for the force constants and sums", "known_error": "In our tests of r²SCAN, 11 of 136 crystals with a measured structure had an imaginary mode, and in 7 crystals whose lowest mode was at 20i to 73i cm⁻¹, VASP's lay within 9 cm⁻¹ of it."}, "notes": ["The force constants are from frozen waves at 8 distinct wavevectors, on a superlattice that is at least 10 Å across.", "The LO–TO splitting is from Born charges and ε∞ found by perturbation theory in our DFT code with r²SCAN.", "The optical frequencies at Γ are without the shift of the longitudinal modes.", "The zone's boundary is listed only where a wave doubles the cell.", "The dispersion's lines are in the reciprocal axes of the conventional cell, and run from Γ up to the wave that doubles the primitive cell. A point with * is interpolated, which is least sure for the lowest branches, and can make a real mode imaginary. At ζ = 0 the longitudinal modes have their shift for that direction.", "A negative frequency is an imaginary one.", "Wavevectors q are in the reciprocal axes of the conventional cell.", "The remaining notes are on the crystal's structure and ground state.", "A crystal with this formula and space group has been made, but this one began from another, predicted structure, and needn't have the same arrangement of atoms.", "The gap of a halide in r²SCAN+rVV10 is typically 25 to 35% too narrow, by our tests."], "caution": "Some of these results are doubtful; see the notes after them.", "structure": {"cell": {"a": 5.124, "b": 8.302, "c": 7.693}, "sites": [["V", "4c", 0.2347, 0.25, 0.0643], ["F", "4c", 0.0343, 0.25, 0.531], ["F", "4c", 0.0572, 0.25, 0.879], ["F", "4c", 0.4295, 0.25, 0.2943], ["F", "8d", 0.234, 0.0443, 0.1025]], "relaxed_in": "r²SCAN+rVV10", "starting_structure": "a calculated one from the Materials Project"}, "values": {"has_imaginary_modes": true, "most_imaginary_frequency_cm-1": -42, "most_imaginary_at": "Γ", "highest_frequency_cm-1": 848, "optical_frequencies_at_gamma_cm-1": [-42, -15, 12, 21, 25, 45, 54, 70, 80, 102, 102, 104, 106, 113, 114, 116, 131, 134, 145, 153, 160, 177, 186, 205, 214, 223, 226, 237, 237, 255, 255, 268, 269, 280, 291, 301, 302, 303, 306, 308, 313, 334, 337, 337, 343, 354, 359, 367, 369, 448, 448, 497, 522, 670, 685, 687, 696, 746, 748, 750, 757, 762, 763, 774, 789, 791, 809, 820, 828], "highest_longitudinal_frequency_at_gamma_cm-1": 848, "frequencies_at_zone_boundary_cm-1": {"q = (0, 0, 1/2)": [-37, -37, 10, 10, 28, 28, 45, 45, 56, 56, 78, 78, 96, 96, 105, 105, 125, 125, 128, 128, 144, 144, 151, 151, 188, 188, 208, 208, 225, 225, 234, 234, 246, 246, 275, 275, 292, 292, 303, 303, 310, 310, 312, 312, 339, 339, 342, 342, 356, 356, 368, 368, 449, 449, 534, 534, 671, 671, 706, 706, 748, 748, 762, 762, 767, 767, 796, 796, 800, 800, 831, 831], "q = (0, 1/2, 1/2)": [-21, -21, 28, 28, 38, 38, 53, 53, 54, 54, 57, 57, 97, 97, 103, 103, 123, 123, 129, 129, 145, 145, 149, 149, 186, 186, 208, 208, 224, 224, 235, 235, 246, 246, 274, 274, 286, 286, 299, 299, 306, 306, 316, 316, 338, 338, 340, 340, 356, 356, 368, 368, 449, 449, 517, 517, 674, 674, 700, 700, 760, 760, 760, 760, 773, 773, 777, 777, 810, 810, 839, 839], "q = (0, 1/2, 0)": [-19, -19, -16, -16, 31, 31, 42, 42, 52, 52, 56, 56, 101, 101, 109, 109, 110, 110, 124, 124, 139, 139, 155, 155, 181, 181, 210, 210, 224, 224, 237, 237, 255, 255, 275, 275, 277, 277, 302, 302, 307, 307, 313, 313, 335, 335, 340, 340, 356, 356, 369, 369, 448, 448, 506, 506, 677, 677, 691, 691, 749, 749, 753, 753, 774, 774, 790, 790, 812, 812, 841, 841], "q = (1/2, 0, 0)": [-17, -17, 34, 34, 53, 53, 54, 54, 65, 65, 65, 65, 110, 110, 114, 114, 144, 144, 145, 145, 148, 148, 163, 163, 201, 201, 209, 209, 214, 214, 238, 238, 259, 259, 266, 266, 299, 299, 302, 302, 304, 304, 306, 306, 334, 334, 336, 336, 361, 361, 363, 363, 484, 484, 498, 498, 679, 679, 684, 684, 763, 763, 775, 775, 780, 780, 782, 782, 803, 803, 825, 825], "q = (1/2, 0, 1/2)": [-17, -17, 44, 44, 50, 50, 60, 60, 63, 63, 71, 71, 112, 112, 115, 115, 144, 144, 145, 145, 154, 154, 154, 154, 200, 200, 210, 210, 218, 218, 219, 219, 260, 260, 265, 265, 301, 301, 301, 301, 304, 304, 306, 306, 337, 337, 338, 338, 362, 362, 362, 362, 486, 486, 489, 489, 680, 680, 683, 683, 761, 761, 762, 762, 768, 768, 775, 775, 823, 823, 825, 825], "q = (1/2, 1/2, 0)": [29, 29, 29, 29, 48, 48, 48, 48, 65, 65, 65, 65, 113, 113, 113, 113, 145, 145, 145, 145, 155, 155, 155, 155, 208, 208, 208, 208, 221, 221, 221, 221, 263, 263, 263, 263, 300, 300, 300, 300, 305, 305, 305, 305, 335, 335, 335, 335, 362, 362, 362, 362, 490, 490, 490, 490, 682, 682, 682, 682, 754, 754, 754, 754, 784, 784, 784, 784, 823, 823, 823, 823], "q = (1/2, 1/2, 1/2)": [34, 34, 34, 34, 44, 44, 44, 44, 73, 73, 73, 73, 114, 114, 114, 114, 144, 144, 144, 144, 155, 155, 155, 155, 206, 206, 206, 206, 216, 216, 216, 216, 263, 263, 263, 263, 301, 301, 301, 301, 305, 305, 305, 305, 337, 337, 337, 337, 362, 362, 362, 362, 488, 488, 488, 488, 681, 681, 681, 681, 753, 753, 753, 753, 771, 771, 771, 771, 831, 831, 831, 831]}, "dispersion_cm-1": {"(ζ, 0, 0)": {"ζ = 0": [-42, -15, 0, 0, 0, 12, 21, 25, 45, 54, 70, 80, 102, 103, 104, 113, 114, 116, 131, 133, 145, 153, 160, 177, 186, 205, 206, 214, 223, 226, 237, 245, 255, 268, 269, 280, 291, 292, 301, 302, 303, 306, 308, 313, 334, 337, 337, 347, 354, 359, 367, 369, 448, 497, 500, 522, 670, 686, 687, 696, 746, 750, 757, 762, 763, 774, 789, 791, 809, 820, 827, 836], "ζ = 1/8*": [-42, -18, -7, 14, 23, 25, 31, 32, 54, 55, 70, 79, 101, 102, 107, 116, 120, 124, 131, 136, 148, 149, 157, 180, 189, 196, 204, 207, 229, 235, 237, 243, 260, 264, 268, 278, 279, 292, 302, 303, 307, 308, 308, 312, 333, 337, 337, 346, 355, 359, 366, 368, 451, 497, 499, 518, 670, 686, 687, 695, 748, 757, 757, 763, 763, 774, 792, 796, 806, 816, 822, 835], "ζ = 1/4*": [-40, -10, 16, 23, 30, 38, 45, 50, 54, 67, 70, 75, 100, 104, 113, 119, 127, 135, 137, 142, 144, 151, 159, 179, 188, 192, 195, 210, 230, 238, 238, 250, 252, 258, 268, 272, 275, 294, 302, 304, 305, 310, 311, 311, 331, 336, 337, 343, 357, 359, 366, 366, 459, 498, 498, 510, 672, 684, 686, 690, 755, 758, 764, 766, 771, 772, 799, 799, 806, 806, 810, 834], "ζ = 1/2": [-17, -17, 34, 34, 53, 53, 54, 54, 65, 65, 65, 65, 110, 110, 114, 114, 144, 144, 145, 145, 148, 148, 163, 163, 201, 201, 209, 209, 214, 214, 238, 238, 259, 259, 266, 266, 299, 299, 302, 302, 304, 304, 306, 306, 334, 334, 336, 336, 361, 361, 363, 363, 484, 484, 498, 498, 679, 679, 684, 684, 763, 763, 775, 775, 780, 780, 782, 782, 803, 803, 825, 825]}, "(0, ζ, 0)": {"ζ = 0": [-42, -15, 0, 0, 0, 12, 21, 26, 45, 54, 70, 80, 102, 103, 104, 106, 113, 114, 116, 131, 134, 145, 153, 160, 177, 186, 205, 214, 223, 226, 237, 237, 255, 255, 269, 269, 280, 291, 301, 302, 303, 306, 313, 315, 334, 337, 337, 343, 354, 359, 369, 369, 448, 448, 497, 522, 670, 685, 687, 696, 746, 748, 750, 762, 763, 774, 789, 791, 809, 820, 828, 848], "ζ = 1/4*": [-36, -16, -13, 17, 19, 30, 30, 31, 41, 52, 65, 74, 101, 102, 105, 107, 112, 112, 119, 129, 135, 143, 153, 158, 178, 185, 207, 213, 224, 226, 237, 237, 255, 255, 271, 271, 279, 285, 302, 303, 305, 306, 313, 314, 334, 336, 338, 342, 355, 358, 369, 369, 448, 448, 499, 517, 672, 682, 688, 695, 748, 749, 750, 759, 766, 776, 789, 791, 810, 816, 834, 846], "ζ = 1/2": [-19, -19, -16, -16, 31, 31, 42, 42, 52, 52, 56, 56, 101, 101, 109, 109, 110, 110, 124, 124, 139, 139, 155, 155, 181, 181, 210, 210, 224, 224, 237, 237, 255, 255, 275, 275, 277, 277, 302, 302, 307, 307, 313, 313, 335, 335, 340, 340, 356, 356, 369, 369, 448, 448, 506, 506, 677, 677, 691, 691, 749, 749, 753, 753, 774, 774, 790, 790, 812, 812, 841, 841]}, "(0, 0, ζ)": {"ζ = 0": [-42, -15, 0, 0, 0, 12, 21, 25, 45, 54, 70, 80, 102, 103, 106, 108, 113, 114, 116, 131, 134, 145, 153, 160, 180, 186, 205, 214, 223, 226, 237, 237, 255, 255, 268, 280, 291, 298, 301, 303, 306, 308, 313, 323, 336, 337, 337, 343, 354, 359, 367, 369, 448, 448, 522, 542, 670, 685, 687, 709, 746, 748, 750, 757, 762, 774, 777, 791, 809, 820, 828, 836], "ζ = 1/4*": [-41, -25, 11, 11, 13, 34, 38, 39, 40, 51, 73, 80, 100, 101, 104, 105, 119, 121, 122, 129, 137, 144, 152, 157, 183, 187, 205, 212, 224, 226, 236, 236, 250, 250, 271, 278, 293, 295, 302, 303, 305, 308, 312, 319, 337, 338, 339, 343, 355, 358, 367, 368, 449, 449, 526, 540, 670, 676, 698, 709, 746, 752, 753, 755, 767, 773, 784, 790, 806, 814, 829, 834], "ζ = 1/2": [-37, -37, 10, 10, 28, 28, 45, 45, 56, 56, 78, 78, 96, 96, 105, 105, 125, 125, 128, 128, 144, 144, 151, 151, 188, 188, 208, 208, 225, 225, 234, 234, 246, 246, 275, 275, 292, 292, 303, 303, 310, 310, 312, 312, 339, 339, 342, 342, 356, 356, 368, 368, 449, 449, 534, 534, 671, 671, 706, 706, 748, 748, 762, 762, 767, 767, 796, 796, 800, 800, 831, 831]}}, "density_of_states": {"bin_width_cm-1": 50, "percent_of_modes": [8, 7, 13, 7, 8, 8, 14, 6, 0, 3, 2, 0, 0, 5, 1, 11, 6], "percent_imaginary": 2.1}, "mean_frequency_cm-1": null, "zero_point_energy_meV_per_atom": null, "vibrational_entropy_J_per_K_mol_atoms": null, "isochoric_heat_capacity_J_per_K_mol_atoms": null}, "ground_state": {"method": "r²SCAN+rVV10", "program": "our DFT code", "energy_above_hull_meV_per_atom": 10, "magnetic_order": "none"}, "notes_on_the_results": {"notes": ["There are imaginary modes at 6 of the 8 wavevectors that were calculated. The lowest calculated mode is 42i cm⁻¹ at Γ. It has 98% of its kinetic energy on F. F moves furthest. So the crystal would distort at 0 K, unless zero-point motion prevents it. Heat can make such a structure stable, which harmonic phonons can't show.", "The sums over the modes don't count as values, since they need every mode to be real. With every imaginary mode, which is 2.1% of all, taken as a real one of the same size, the sums over the zone give a mean frequency of 336 cm⁻¹, a zero-point energy of 62.5 meV per atom, and at 298 K an entropy of 25.9 and a heat capacity of 19.3 J/(K·mol of atoms). The lowest gap in the spectrum runs from 80 to 96 cm⁻¹.", "The remaining notes are on the crystal's structure and ground state.", "The crystal lies 10 meV per atom above another structure of this formula, a measured one (COD 1533109) in space group Pnma too but with its atoms arranged differently."]}, "run_times": {"this_property": ["Our DFT code, r²SCAN+rVV10 single point (24 atoms, 64 k-points): 33 s on 4 vCPUs (Intel Xeon).", "Our DFT code, r²SCAN+rVV10 single point, 91 runs: from 7 s (24 atoms, 64 k-points) to 2.9 min (48 atoms, 32 k-points) on 16 vCPUs, summing to 71 min.", "Our DFT code, r²SCAN DFPT permittivity and Born charges with their ground state (24 atoms, 45 k-points, further k-points of its own for the field's response): 11 s on 16 vCPUs (AMD EPYC).", "phonopy, phonon spectrum and thermal properties from given force constants (24 atoms): 5 s on 4 vCPUs (AMD EPYC).", "phonopy, phonon density of states from given force constants (24 atoms): 3 s on 4 vCPUs (AMD EPYC).", "phonopy, phonon dispersion from given force constants (24 atoms): 2 s on 4 vCPUs (AMD EPYC).", "Together these used 19 vCPU-hours."]}}